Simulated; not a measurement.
{"formula": "Fe3Sn2", "space_group": "R-3m", "property": "sound speeds, the Debye temperature, and rough estimates of the thermal conductivity", "method": {"name": "Christoffel's equation for sound, starting from the crystal as relaxed in BEEF-vdW", "program": "VASP 6.6.1", "run_in": "BEEF-vdW", "by_quantity": ["Debye temperature, longitudinal speed of sound, transverse speed of sound: BEEF-vdW, from the elastic constants"], "in_general": "The elastic constants, from strained cells in the ground state's own method, give the speeds and the Debye temperature. Cahill's model gives the conductivity of a glass, and Slack's formula a rough one for the crystal, with no scattering calculated and the anharmonicity guessed from Poisson's ratio. In our test on 51 measured crystals, with r²SCAN's elastic constants, Slack's was typically off by a factor of 2.6, either way. The ground state's own program gives the stresses. Our own scripts fit the elastic constants to them, and apply the published formulas."}, "values": {"longitudinal_sound_speed_of_a_polycrystal_in_km/s": 4.48, "shear_sound_speed_of_a_polycrystal_in_km/s": 2.6, "Debye_mean_of_the_sound_speeds_in_km/s": 2.87, "highest_sound_speed_in_any_direction_in_km/s": 4.75, "lowest_sound_speed_in_any_direction_in_km/s": 2.29, "acoustic_impedance_of_a_polycrystal_in_MRayl": 36.4, "Debye_temperature_from_the_elastic_constants_in_K": 336, "least_lattice_thermal_conductivity_at_300_K_by_Cahill's_model_in_W/(m_K)": 0.77, "lattice_thermal_conductivity_at_300_K_by_Slack's_formula_in_W/(m_K)": null}, "structure": {"cell": {"a": 5.367, "c": 19.928}, "sites": [["Fe", "18h", 0.1601, 0.8399, 0.4478], ["Sn", "6c", 0, 0, 0.1027], ["Sn", "6c", 0, 0, 0.3307]], "relaxed_in": "BEEF-vdW", "starting_structure": "a calculated one from the Materials Project"}, "notes_on_the_results": {"notes": ["Sound, from the elastic constants by VASP's BEEF-vdW: in a polycrystal 4.48 km/s lengthwise and 2.60 in shear, from a bulk modulus of 89.8 GPa, a shear modulus of 54.8 GPa and a density of 8.12 g/cm³. Its acoustic impedance is 36.4 MRayl.", "The three waves' speeds in km/s are 4.67, 2.80 and 2.29 along a; 4.45, 2.55 and 2.55 along c. Over all directions they range from 2.29 to 4.75.", "Debye temperature: 336 K, from a mean speed of 2.87 km/s, which is over the single crystal's directions and weights the slowest waves most.", "Cahill's model gives 0.77 W/(m K) at 300 K for the conductivity that its lattice would have as a glass, which is roughly the least that it could have.", "In BEEF-vdW it is a metal, whose electrons carry and scatter heat, so Slack's estimate is left out."]}, "run_times": {"this_calculation": ["The learned potential PET-OMat, finite-difference Hessian to precondition DFT's relaxation, 5 runs (10 atoms): 10 s each on 4 vCPUs (AMD EPYC), summing to 50 s.", "VASP, BEEF-vdW relaxation in a fixed cell for the elastic constants, 5 runs (10 atoms, 11×11×11 k-mesh, spin-polarised): from 47 min (3 steps) to 8.1 h (5 steps) on 16 vCPUs (AMD EPYC), summing to 20 h.", "Together these used 327 vCPU-hours."]}}